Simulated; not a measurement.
{"formula": "HfZrTiNiPd3As4", "space_group": "Pm", "property": "plasma frequency and Fermi velocity", "method": {"name": "r²SCAN", "program": "The DFT code and BoltzTraP2 26.3.1", "known_error": "In our tests on 28 metals, its plasma frequencies missed the measured ones by 13% in the median and were mostly too high, most of all in the magnets Fe and FeSn, at 1.7 and 2.6 times the measured."}, "notes": ["BoltzTraP2 interpolated the bands from 774 irreducible k-points. The sums over the Fermi surface are at 300 K, without spin–orbit coupling. The plasma frequency is Drude's, unscreened. All electrons are taken to have one mean free path λ, which isn't calculated. Correlations that make electrons heavier are left out."], "caution": "Some of these results are doubtful; see the notes after them.", "structure": {"cell": {"a": 6.468, "b": 3.841, "c": 7.567, "beta": 90.19}, "sites": [["Hf", "1a", 0, 0, 0], ["Zr", "1b", 0.0823, 0.5, 0.3827], ["Ti", "1b", 0.5795, 0.5, 0.5064], ["Ni", "1a", 0.9123, 0, 0.6357], ["Pd", "1a", 0.3988, 0, 0.251], ["Pd", "1b", 0.1726, 0.5, 0.7516], ["Pd", "1b", 0.6954, 0.5, 0.1156], ["As", "1a", 0.3144, 0, 0.5762], ["As", "1a", 0.7899, 0, 0.3353], ["As", "1b", 0.2938, 0.5, 0.062], ["As", "1b", 0.7726, 0.5, 0.7922]], "relaxed_in": "r²SCAN", "starting_structure": "a calculated one from the Open Quantum Materials Database"}, "values": {"plasma_frequency_eV": 0.78, "rms_fermi_velocity_1e5_m_per_s": 2.12, "resistivity_times_mean_free_path_1e-16_ohm_m2": 185, "lowest_plasma_frequency_eV": 0.55, "highest_plasma_frequency_eV": 0.98, "resistivity_times_mean_free_path_along_best_axis_1e-16_ohm_m2": 117, "resistivity_times_mean_free_path_along_worst_axis_1e-16_ohm_m2": 343}, "ground_state": {"method": "r²SCAN", "program": "dft", "energy_above_hull_meV_per_atom": 17, "magnetic_order": "none"}, "notes_on_the_results": {"notes": ["The plasma frequency is 0.98 eV along b, 0.75 at 22° from the normal to the bc plane and 0.55 at 19° from [10−1], with a root mean square of 0.78. On their own k-mesh, these sums have 0.089 states per eV and atom at the Fermi level.", "The resistivity times λ is 117 × 10⁻¹⁶ Ω m² along b, 207 at 19° from the normal to the bc plane and 343 at 19° from c, with a harmonic mean of 185.", "In this method it has few carriers, whose number rests on a slight overlap of the bands, so these figures are only rough."]}, "run_times": {"this_property": ["r²SCAN single point with band energies, 5 runs (11 atoms, 240 k-points): from 25 s (bands at 110 k-points) to 52 s (bands at 774 k-points) on 16 vCPUs (AMD EPYC), summing to 3.3 min.", "BoltzTraP2, band interpolation and Boltzmann transport, 3 runs (11 atoms, 4 bands): from 3 s (110 irreducible k-points) to 4 s (774 irreducible k-points) on 4 vCPUs (AMD EPYC), summing to 10 s.", "Together these used 54 vCPU-minutes."]}}